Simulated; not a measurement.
{"formula": "NaCePu2S4", "space_group": "P2/m", "property": "Bader charges", "method": {"name": "r²SCAN, with Bader's analysis of the density", "program": "our DFT code", "known_error": "In our tests on over 100 crystals, our DFT code's and VASP's mean charges of an element differed by 0.01 e in the median, and by about 0.3 e at most, in perchlorates, where our DFT code's match a calculation with all the electrons."}, "notes": ["A Bader charge is not an oxidation state: in a salt it's usually smaller, and in an alloy it also counts how the atoms share the space.", "Our own script averages the atoms' charges, and gives any maximum of the density on a bond between two like atoms of a non-metal or metalloid to those atoms.", "Electrons between the atoms, as in an electride, count as an atom's unless the density has a maximum there.", "The values leave out spin–orbit coupling.", "The remaining notes are on the crystal's structure and ground state.", "r²SCAN leaves the 4f electron of trivalent Ce at the Fermi level, which can make an insulator a metal. A partly filled 4f shell has several states in r²SCAN, and a calculation can end in one that is up to 0.1 eV per atom above the lowest.", "A partly filled 5f shell has several states in r²SCAN, and a calculation can end in one that is up to 0.1 eV per atom above the lowest, with another gap and another ranking of the magnetic orders. In our tests, r²SCAN's volumes for metals with moments on plutonium ran from 6% too small to 10% too large.", "The ground state's moments on plutonium are the spins alone, without the orbital moments that spin–orbit coupling brings. The real moments on plutonium, and their order, may be quite different, and in many such metals they vanish.", "DFT can miss strong correlation in the 5f bands of plutonium, so the real states at the Fermi level may be quite different.", "r²SCAN can give a metal moments that are too large, or that the real one lacks, and can choose the wrong order."], "caution": "The crystal's structure or ground state is in some doubt; see the notes after the results.", "values": {"mean_charges_e": {"Na": 0.86, "Ce": 1.7, "Pu": 1.57, "S": -1.43}, "mean_basin_volumes_Å3": {"Na": 9.0, "Ce": 21.1, "Pu": 21.4, "S": 28.8}}, "structure": {"cell": {"a": 6.942, "b": 4.03, "c": 7.107, "beta": 108.98}, "sites": [["Na", "1a", 0, 0, 0], ["Ce", "1e", 0.5, 0.5, 0], ["Pu", "1f", 0, 0.5, 0.5], ["Pu", "1g", 0.5, 0, 0.5], ["S", "2m", 0.2473, 0, 0.7455], ["S", "2n", 0.2537, 0.5, 0.2558]], "relaxed_in": "r²SCAN", "starting_structure": "a calculated one from the Alexandria database"}, "ground_state": {"method": "r²SCAN", "program": "our DFT code", "energy_above_hull_meV_per_atom": 24, "magnetic_order": "ferrimagnetic", "kind_of_order_is_decided_in_this_method": false}, "notes_on_the_results": {"notes": ["The remaining notes are on the crystal's structure and ground state.", "The magnetic order is undecided, since most of the net moment is that of Ce spins, alone or in chains or layers, on which the other spins' couplings largely cancel, and no order was obtained that differs only in that these alternate."]}, "run_times": {"this_property": ["Our DFT code, r²SCAN single point with Bader charges (16 atoms, 216 k-points, spin-polarised): 5.8 min on 16 vCPUs (Intel Xeon)."]}}